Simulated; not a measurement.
{"material": "amorphous Ge₁₀As₅Se₄₅Te₄₀", "nominal_atomic_percent": {"As": 5.0, "Ge": 10.0, "Se": 45.0, "Te": 40.0}, "how_its_cells_were_made": "A learned potential (a NEP) cooled 6 melts of about 100 atoms (starting temperature 1200 K) at 0.7 K/ps, under 0.3 GPa, and another, PET-MAD, annealed them. VASP, in r²SCAN+rVV10 without spin, then relaxed each glass's atoms and volume at 0 K. The melts were cooled under a load, which was chosen to bring six trial glasses near their measured densities. So fast a quench leaves more disorder than a real glass has, and the composition may really crystallise or unmix.", "cell": "Number 2 of 6. One cell's values scatter about the glass's.", "atoms_in_the_cell": {"As": 6, "Ge": 10, "Se": 45, "Te": 40}, "structure": {"method": "A learned potential's quench, last relaxed in r²SCAN+rVV10 by our DFT code.", "cubic_cell_side_angstrom": 14.926, "positions_angstrom": {"As": [[8.34, 3.53, 13.75], [0.18, 11.88, 12.84], [0.87, 4.73, 4.38], [7.66, 9.94, 5.07], [6.95, 9.54, 13.38], [9.26, 0.14, 0.01]], "Ge": [[4.27, 10.22, 5.89], [2.78, 12.66, 0.08], [3.51, 10.59, 12.03], [1.99, 9.67, 9.03], [2.89, 11.19, 2.78], [1.1, 1.08, 5.61], [11.21, 14.29, 10.48], [8.43, 11.85, 0.99], [8.52, 12.71, 12.36], [14.12, 12.34, 9.88]], "Se": [[3.93, 12.75, 12.93], [4.45, 5.4, 11.18], [7.68, 14.81, 13.07], [12.97, 11.43, 11.75], [7.16, 7.77, 1.58], [8.08, 14.0, 1.91], [13.68, 1.22, 5.14], [3.76, 11.08, 9.68], [0.9, 13.4, 11.08], [6.9, 11.15, 11.59], [2.19, 7.53, 9.96], [9.81, 9.26, 5.94], [9.75, 12.46, 10.35], [10.02, 1.34, 9.87], [13.42, 8.16, 10.51], [1.27, 9.78, 12.24], [4.16, 13.06, 1.98], [13.39, 12.67, 1.01], [10.2, 8.89, 12.36], [12.24, 14.61, 12.59], [9.94, 11.92, 14.09], [12.71, 13.83, 8.64], [7.72, 12.35, 5.42], [5.93, 14.04, 10.05], [9.72, 10.56, 2.54], [2.06, 10.46, 0.67], [11.31, 1.77, 13.15], [6.46, 4.9, 14.16], [2.29, 8.93, 6.67], [2.24, 0.14, 3.77], [1.05, 4.18, 1.97], [10.94, 5.0, 8.49], [4.51, 9.62, 3.6], [1.17, 14.44, 0.0], [6.35, 10.91, 0.38], [9.86, 5.44, 14.18], [8.46, 2.28, 0.86], [6.23, 9.66, 7.06], [6.54, 6.23, 5.0], [4.74, 8.73, 12.89], [2.13, 3.24, 5.82], [14.82, 10.68, 8.33], [12.21, 14.5, 1.88], [3.33, 12.3, 6.17], [9.43, 0.28, 7.85]], "Te": [[6.13, 5.87, 9.2], [1.46, 14.79, 7.86], [2.06, 3.58, 9.78], [2.74, 6.44, 7.28], [0.36, 6.06, 13.3], [9.52, 8.1, 10.1], [0.91, 11.57, 4.44], [10.75, 6.32, 3.37], [2.77, 6.45, 4.35], [12.46, 7.47, 12.79], [13.59, 10.85, 2.82], [13.91, 1.3, 2.59], [9.56, 8.47, 1.07], [10.98, 11.33, 6.94], [7.45, 5.48, 2.72], [13.32, 7.5, 3.84], [2.8, 1.14, 13.78], [14.48, 5.85, 10.15], [10.12, 12.96, 4.89], [12.29, 4.18, 10.88], [4.44, 0.14, 5.03], [6.22, 2.71, 8.4], [4.02, 1.54, 10.11], [0.01, 7.16, 0.91], [3.43, 4.52, 1.09], [13.54, 3.55, 13.45], [12.94, 4.75, 6.9], [14.91, 1.77, 9.17], [4.26, 1.94, 1.07], [8.76, 3.24, 6.8], [5.1, 2.83, 4.51], [11.87, 4.75, 0.58], [7.78, 2.37, 4.29], [8.53, 6.06, 6.59], [5.23, 3.28, 12.34], [6.75, 14.83, 7.88], [11.81, 3.97, 4.43], [8.51, 5.58, 10.64], [13.2, 9.25, 0.03], [13.0, 7.54, 6.52]]}}, "density": {"method": "The volume that VASP's r²SCAN+rVV10 gave after the learned potential's quench.", "known_error": "It was about 4% under the measured density in 32 chalcogenide glasses and films.", "g_per_cm3": 4.91}, "thermal_conductivity": {"method": "Calculated by the harmonic theory of Allen and Feldman, in r²SCAN+rVV10 without spin, by our plane-wave PAW DFT code. That relaxed the cell's atoms again at its volume, to 0.003 eV/Å, and found its force constants by perturbation theory, at 300 eV and Γ. They were interpolated to 4×4×4 wavevectors, with the long-ranged forces of the Born charges. A mode's diffusivity sums its couplings to the others by the heat flux, and we gave that sum's delta function a Gaussian's standard deviation of 0.31 meV, which is four spacings of the lower half of the modes. The modes have Bose–Einstein statistics, and the structure is frozen at every temperature. Anharmonicity, the long free paths of sound waves, any electrons' heat and a film's interfaces are left out.", "known_error": "It usually reads low, and it failed its check on changes. For about 35 chalcogenide glasses and films at room temperature, it gave a median of about 0.75 of the measured value, and 0.6 to 1.15 for eight in ten. Most bulk selenides read about 0.7, as did Ge₂Sb₂Te₅, the best-measured film, while one laboratory's films and two Te-rich glasses mostly read high. It followed the changes among bulk Ge–Ga–Se glasses, but among like tellurides it did worse than assuming none. Other temperatures are unchecked, and many such glasses soften or crystallise below 600 K.", "at_300_k_w_per_m_k": 0.124, "along_x_y_and_z_at_300_k_w_per_m_k": [0.115, 0.125, 0.133], "by_temperature_w_per_m_k": {"100 K": 0.116, "150 K": 0.121, "200 K": 0.123, "250 K": 0.124, "300 K": 0.124, "400 K": 0.125, "500 K": 0.125, "600 K": 0.125}}, "dielectric_response": {"method": "Perturbation theory in r²SCAN+rVV10 by our DFT code, on one shifted k-point, with the ions' part from the harmonic modes at Γ. One soft mode can dominate that part in a cell.", "known_error": "These weren't checked against measurements, and defect levels in a quenched cell's gap can inflate them. In 99 chalcogenide cells the electronic constant was a median 6% above that of a method in VASP, and the static one 9%. In this cell, the program warned that the k-points may be too few for this response.", "electronic_dielectric_constant": 10.6, "static_dielectric_constant": 20.2, "mean_born_charges_e": {"As": 1.79, "Ge": 2.62, "Se": -1.24, "Te": 0.48}}, "run_times": ["r²SCAN+rVV10 relaxation, perturbation theory with a field and Allen–Feldman sums in our DFT code (101 atoms): 3,203 s on 16 vCPUs (AMD EPYC)."]}